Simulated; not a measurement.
{"formula": "LiFePO4", "space_group": "Pnma", "property": "the electronic and static permittivities, Born charges and optical vibrations at Γ", "method": {"name": "the dielectric response, starting from the crystal as relaxed in HSE06+D3", "program": "our DFT code", "run_in": "HSE06+D3", "as_run": ["Our DFT code calculated the response to a field and the vibrations at Γ by perturbation theory in HSE06+D3, for the relaxed crystal, in its magnetic order. The force constants come from a coarser k-mesh than usual, on which soft polar vibrations come out too soft."], "by_quantity": ["birefringence: HSE06+D3, of the electrons alone, at long wavelengths; in size", "refractive index: HSE06+D3, of the electrons alone, at long wavelengths"], "in_general": "Perturbation theory gives the electronic permittivity and, except in most magnets, the Born charges. Where it can't take the ground state's functional, another stands in. Harmonic vibrations give the ions' part. Against measurements, r²SCAN's electronic permittivity was typically 5% off (HSE06's 2%), at worst 31% high or 66% low, and the top frequency 3%. Across 120 crystals, r²SCAN's static permittivity was typically 4% off below 20, and 21% above. Our DFT code gives the electrons' response and force constants. A repeat uses VASP. Our own scripts take slopes where runs give only forces or Berry phases, impose symmetry and sum rules, find the modes, and apply Gonze and Lee's formulas."}, "notes": ["Our DFT code calculated the response to a field and the vibrations at Γ by perturbation theory in HSE06+D3, for the relaxed crystal, in its magnetic order. The force constants come from a coarser k-mesh than usual, on which soft polar vibrations come out too soft."], "caution": "Some of these results are doubtful; see the notes after them.", "values": {"electronic_permittivity": 2.94, "static_permittivity": 8.1, "refractive_index": 1.714, "birefringence": 0.01, "lowest_optical_vibration_at_Γ_in_cm⁻¹": 87, "highest_vibration_at_Γ_without_the_longitudinal_shift_in_cm⁻¹": 1162, "highest_vibration_at_Γ_with_the_longitudinal_shift_in_cm⁻¹": 1199}, "structure": {"cell": {"a": 10.214, "b": 5.956, "c": 4.642}, "sites": [["Li", "4a", 0, 0, 0], ["Fe", "4c", 0.2188, 0.25, 0.4716], ["P", "4c", 0.4066, 0.25, 0.916], ["O", "4c", 0.0451, 0.25, 0.7122], ["O", "4c", 0.4059, 0.25, 0.2428], ["O", "8d", 0.1651, 0.5452, 0.2828]], "relaxed_in": "HSE06+D3", "starting_structure": "a measured one from the Crystallography Open Database"}, "notes_on_the_results": {"notes": ["Electronic permittivity ε∞, with the ions held: 2.93 along a, 2.96 along b and 2.92 along c, with a mean of 2.94. Well below the gap and above the vibrations, the mean gives a refractive index of 1.714, and the birefringence is 0.010.", "Born charges in e, as means over directions: Li +1.11 (principal values +0.85, +1.16 and +1.34), Fe +2.37 (principal values +2.05, +2.47 and +2.58), P +3.49, O1 −1.70 (principal values −2.40, −1.41 and −1.30), O2 −1.66 (principal values −2.38, −1.37 and −1.22), O3 −1.81 (principal values −2.54, −1.67 and −1.20).", "Static permittivity, with the ions free and the cell held: 8.40 along a, 8.15 along b and 7.66 along c, with a mean of 8.07. Of the 5.13 that the ions add to the mean, 1.21 comes from the vibration at 244 cm⁻¹ (kinetic energy 44% Li, 26% O and 21% Fe), 0.67 from that at 195 cm⁻¹ (59% O, 26% Fe and 11% Li) and 0.47 from that at 361 cm⁻¹ (47% Li, 42% O and 10% Fe). The polar vibrations' mean frequency, weighted by what each adds and taken over inverse squares, is 274 cm⁻¹.", "Optical vibrations at Γ, without the longitudinal shift, run from 87 to 1162 cm⁻¹, and number 81. The lowest one's kinetic energy is 45% O, 24% P and 22% Fe, and the highest one's 56% O and 42% P. With the field that a long polar wave brings, the highest frequency in any direction is 1199 cm⁻¹."], "on_the_method": {"caveats": ["D3's coefficients change steeply with this crystal's size, which may have given it a false cell, energy, modulus or magnetic order."]}}, "run_times": {"this_calculation": ["Our DFT code, HSE06+D3 DFPT Γ-point phonons with their ground state (28 atoms, 18 k-points, spin-polarised): 99 min on 32 vCPUs (AMD EPYC).", "Our DFT code, HSE06 single point (28 atoms, 36 k-points, spin-polarised): 4.6 min on 16 vCPUs (AMD EPYC).", "Our DFT code, HSE06 DFPT permittivity and Born charges with their ground state (28 atoms, 36 k-points, spin-polarised): 30 min on 32 vCPUs (Intel Xeon).", "Together these used 70 vCPU-hours."]}}